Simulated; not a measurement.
{"formula": "LaRu2B2", "space_group": "I4/mmm", "property": "plasma frequency and Fermi velocity", "method": {"name": "r²SCAN", "program": "The DFT code and BoltzTraP2 26.3.1", "known_error": "In our tests on 28 metals, its plasma frequencies missed the measured ones by 13% in the median and were mostly too high, most of all in the magnets Fe and FeSn, at 1.7 and 2.6 times the measured."}, "notes": ["BoltzTraP2 interpolated the bands from 264 irreducible k-points. The sums over the Fermi surface are at 300 K, without spin–orbit coupling. The plasma frequency is Drude's, unscreened. All electrons are taken to have one mean free path λ, which isn't calculated. Correlations that make electrons heavier are left out."], "values": {"plasma_frequency_eV": 3.62, "rms_fermi_velocity_1e5_m_per_s": 4.42, "resistivity_times_mean_free_path_1e-16_ohm_m2": 17.2, "lowest_plasma_frequency_eV": 2.29, "highest_plasma_frequency_eV": 4.13, "resistivity_times_mean_free_path_along_best_axis_1e-16_ohm_m2": 13.3, "resistivity_times_mean_free_path_along_worst_axis_1e-16_ohm_m2": 41.5}, "structure": {"cell": {"a": 4.031, "c": 9.898}, "sites": [["La", "2a", 0, 0, 0], ["Ru", "4d", 0, 0.5, 0.25], ["B", "4e", 0, 0, 0.3123]], "relaxed_in": "r²SCAN", "starting_structure": "a calculated one from the Alexandria database"}, "ground_state": {"method": "r²SCAN", "program": "dft", "energy_above_hull_meV_per_atom": 63, "magnetic_order": "none"}, "notes_on_the_results": {"notes": ["The plasma frequency is 4.13 eV in the ab plane and 2.29 along c, with a root mean square of 3.62. On their own k-mesh, these sums have 0.41 states per eV and atom at the Fermi level.", "The resistivity times λ is 13.3 × 10⁻¹⁶ Ω m² in the ab plane and 41.5 along c, with a harmonic mean of 17.2.", "The remaining notes are on the crystal's structure and ground state.", "The crystal lies 63 meV per atom above another structure of this formula, one built by analogy with a form of PrRu₂B₂, in space group Fddd."]}, "run_times": {"this_property": ["r²SCAN single point with band energies, 3 runs (5 atoms, 576 k-points): from 11 s (bands at 89 k-points) to 17 s (bands at 264 k-points) on 4 vCPUs (Intel Xeon), summing to 42 s.", "BoltzTraP2, band interpolation and Boltzmann transport, 2 runs (5 atoms, 4 bands): 3 s (89 irreducible k-points) and 4 s (264 irreducible k-points) on 4 vCPUs (Intel Xeon).", "Together these used 3.3 vCPU-minutes."]}}